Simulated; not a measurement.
{"formula": "Fe", "space_group": "Fm-3m", "property": "magnetocrystalline anisotropy and orbital moments", "method": {"name": "r²SCAN with spin–orbit coupling, by second variation with a local stand-in for r²SCAN's exchange–correlation kernel in the spins' response", "program": "dft", "known_error": "We haven't tested its orbital moments against measurements."}, "notes": ["Orbital moments are means over a site's atoms, within atomic spheres, in second variation, and positive where parallel to the atom's spin.", "The finest k-mesh has 2,744 points, with 22 empty bands and a smearing of 0.1 eV.", "The remaining notes are on the crystal's structure and ground state.", "A real form can lie above another if it is made at high pressure or temperature. DFT can also misrank two forms, as r²SCAN puts rutile above anatase, and hcp Co above bcc.", "r²SCAN can give a metal moments that are too large, or that the real one lacks, and can choose the wrong order."], "caution": "The crystal's structure or ground state is in some doubt; see the notes after the results.", "values": {"anisotropy_constant_MJ_per_m3": null, "spin_magnetisation_T": 2.67, "orbital_moments_μB": {"spins along a": {"Fe": 0.044}}}, "measured": ["Measured on Fe (fcc, Fm-3m): saturation moment per atom 2.5 μB (film, metastable fcc, epitaxial, high-spin, lattice constant 3.65 A)."], "structure": {"cell": {"a": 3.649}, "sites": [["Fe", "4a", 0, 0, 0]], "relaxed_in": "r²SCAN", "starting_structure": "a measured one from the Crystallography Open Database"}, "ground_state": {"method": "r²SCAN", "program": "dft", "energy_above_hull_meV_per_atom": 102, "magnetic_order": "ferromagnetic"}, "notes_on_the_results": {"notes": ["Spin–orbit coupling is added to the collinear state by second variation. In r²SCAN the spin moments within atomic spheres are Fe 2.91 μB.", "The crystal and its order are cubic, so to second order in the coupling no direction is favoured. The fourth-order constant that is left isn't calculated. In a metal it is usually some hundredths of a MJ/m³, but can be much more where an atom has a large orbital moment.", "The remaining notes are on the crystal's structure and ground state.", "Another structure of this formula, a measured one (COD 9006587) in space group Im-3m, lies 102 meV per atom below the crystal."]}, "run_times": {"this_property": ["r²SCAN single point with force-theorem magnetic anisotropy (1 atom, 14×14×14 k-mesh, spin-polarised): 5 s on 4 vCPUs (AMD EPYC)."]}}